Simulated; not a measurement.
{"formula": "ThScZn2Ga2", "space_group": "P-3m1", "property": "electric field gradients and quadrupole couplings", "method": {"name": "r²SCAN", "program": "dft", "known_error": "In our tests on 74 crystals, 83 quadrupole couplings of various elements lay typically 10% from the measured ones, and within 25% four times in five, though small ones can be far off."}, "notes": ["The gradients are for atoms at rest. Vzz is the tensor's principal value of largest size. A coupling is the size of eQVzz/h, for the isotope's tabulated quadrupole moment Q (Stone, IAEA, INDC(NDS)-0833, 2021).", "Spin–orbit coupling is left out, which can move the gradients at and beside Th. In our tests it moved some heavy elements' by next to nothing, and Bi's in Bi₂Se₃ by over half.", "We haven't compared a gradient at Th with measurement, so the known error doesn't cover it."], "caution": "Some of these results are doubtful; see the notes after them.", "values": {"sites": {"Th": {"Vzz_1e21_V_per_m2": -12.6, "asymmetry": 0.0, "isotope": "229Th", "quadrupole_coupling_size_MHz": 944, "highest_NQR_line_MHz": 283}, "Sc": {"Vzz_1e21_V_per_m2": -1.76, "asymmetry": 0.0, "isotope": "45Sc", "quadrupole_coupling_size_MHz": 9.36, "highest_NQR_line_MHz": 2.0}, "Zn": {"Vzz_1e21_V_per_m2": 4.59, "asymmetry": 0.0, "isotope": "67Zn", "quadrupole_coupling_size_MHz": 13.6, "highest_NQR_line_MHz": 4.07}, "Ga": {"Vzz_1e21_V_per_m2": 3.55, "asymmetry": 0.0, "Vzz_axis": "along c", "isotope": "69Ga", "quadrupole_coupling_size_MHz": 14.7, "highest_NQR_line_MHz": 7.34}}}, "structure": {"cell": {"a": 4.331, "c": 7.172}, "sites": [["Th", "1a", 0, 0, 0], ["Sc", "1b", 0, 0, 0.5], ["Zn", "2d", "1/3", "2/3", 0.2968], ["Ga", "2d", "1/3", "2/3", 0.7203]], "relaxed_in": "r²SCAN", "starting_structure": "a calculated one from the Alexandria database"}, "ground_state": {"method": "r²SCAN", "program": "dft", "energy_above_hull_meV_per_atom": 1, "magnetic_order": "none"}, "notes_on_the_results": {"notes": ["By Löwdin's projections, Ga's p orbital along the axis of Vzz holds 0.98 electrons, and the two across it 1.04 each on average. These counts move charge from anions to cations, so they compare only between sites with like neighbours, and to about 0.03 electron. In our tests an imbalance of under 0.2 electron followed the gradient poorly.", "At Th, Sc and Zn, a coarser mesh of k-points may change the gradient by up to a quarter, or by 0.04 × 10²¹ V/m² where it is small."]}, "run_times": {"this_property": ["r²SCAN single point with electric field gradients (6 atoms, 3,600 k-points): 7 s on 16 vCPUs (AMD EPYC).", "r²SCAN single point with electric field gradients (6 atoms, 1,944 k-points): 13 s on 4 vCPUs (AMD EPYC).", "r²SCAN single point (6 atoms, 972 k-points): 10 s on 4 vCPUs (AMD EPYC).", "Together these used 3.4 vCPU-minutes."]}}